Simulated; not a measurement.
{"formula": "CaPdBi2", "space_group": "Cmcm", "property": "optical response and colour of a metal", "method": {"name": "r²SCAN+rVV10", "program": "dft", "known_error": "In our tests on 21 metals, its reflectance near 633 nm missed the measured one by 4 percentage points in the median, but by 19 to 28 in copper, TiN and AuAl₂, and in an earlier test by 38 in VN."}, "notes": ["The spectrum is that of independent particles, without local fields or spin–orbit coupling. The free electrons' damping isn't calculated, but taken as 0.1 eV. The transitions between bands are smeared by 0.1 eV, and their lifetimes, which would smooth peaks and dips, are left out.", "A reflectance is a flat surface's at normal incidence, and the colour is that of its mirror reflection in daylight. They and ε are means over polarisations. The film is free-standing and has that mean ε, and the sunlight is AM1.5G. The sphere is far smaller than the wavelength, and a value for a range is a mean over photon energy. The dip is the lowest clear local minimum from 390 to 750 nm, and its place is only rough.", "The lowest plasmon is taken as the first energy at which ε₁ rises through zero with an ε₂ under 2, or under 5 if that zero is sharp. The strongest peak of energy loss can lie far higher. Over 8 eV ε₁ often grazes zero, so the plasmon can be many eV wide, and another zero could have counted. Its energy hasn't been tested against measurement."], "caution": "The crystal's structure or ground state is in some doubt; see the notes after the results.", "structure": {"cell": {"a": 4.333, "b": 11.419, "c": 8.307}, "sites": [["Ca", "4c", 0, 0.0618, 0.25], ["Pd", "4c", 0, 0.7689, 0.25], ["Bi", "8f", 0, 0.364, 0.0434]], "relaxed_in": "r²SCAN+rVV10", "starting_structure": "a calculated one from the Alexandria database"}, "values": {"unscreened_plasma_energy_of_free_electrons_eV": 4.29, "least_unscreened_plasma_energy_over_polarisations_eV": 3.14, "polarisation_of_plasmon_and_onset": "along c", "lowest_plasmon_eV": 12.09, "interband_onset_eV": null, "reflectance_percent": {"450 nm": 49, "550 nm": 48, "633 nm": 54, "650 nm": 56}, "permittivity_at_633_nm": {"ε1": -1.6, "ε2": 15}, "dip_in_reflectance": {"wavelength_nm": 390, "reflectance_percent": 44}, "interband_ε2": {"0.5 eV": 49, "0.75 eV": 35, "1 eV": 32, "1.25 eV": 24, "1.5 eV": 20, "2 eV": 14, "3 eV": 11, "5 eV": 7.9}, "plasmonic_quality_−ε1/ε2_at_633_nm": 0.1, "colour_CIELAB": {"L*": 76, "a*": 3, "b*": 1, "C*": 3}, "sunlight_absorbed_by_an_opaque_piece_percent": 42, "daylight_through_a_10_nm_film_percent": 29, "width_of_hyperbolic_range_eV": 0.0, "absorption_of_a_small_sphere_in_water_um2_per_um3": {"400 to 700 nm": 18, "700 to 1350 nm": 5.2}, "mean_interband_ε2_from_800_to_2500_nm": 30}, "ground_state": {"method": "r²SCAN+rVV10", "program": "dft", "energy_above_hull_meV_per_atom": 78, "magnetic_order": "none"}, "notes_on_the_results": {"notes": ["The free electrons' plasma energy is 4.29 eV (3.1 along a, 3.7 along b and 5.7 along c). The plasmon is given for light polarised along c, where the crystal conducts best. That polarisation's ε₁ first rises through zero at 2.45 eV, but with an ε₂ of 8.4 that is too damped to count as a plasmon. The lowest zero that is sharp, or has little loss, is the plasmon at 12.09 eV.", "For light polarised along c, the ε₂ of the transitions between bands is already over 1 at 0.3 eV, the lowest energy that is looked at, so no onset is given. A clear window, in which it stays under 1 just above the plasmon, is looked for only where the plasmon lies under 5 eV.", "At 633 nm, by axis, ε is 5.1 + 19i along a, −3.5 + 16i along b and −6.3 + 11i along c. Depending on the polarisation, it reflects 49% along a, 55% along b and 59% along c, a contrast of 9 points by the unrounded values.", "The absorption of a small sphere of it in water has no strong, clear peak between 0.5 and 5 eV, but rises to 66 μm² per μm³ by 5 eV. The sphere's plasmon needs ε₁ near −3.5 and a small ε₂.", "From 0.82 eV to 3.96 eV, ε₁ is negative for one polarisation and positive for another. But to count as hyperbolic it has to be larger in size than ε₂ in both, and no such range is 0.05 eV wide. Within that stretch it comes nearest at 1.40 eV, where ε is 13 + 16i along a, −14 + 29i along b and −14 + 20i along c.", "The remaining notes are on the crystal's structure and ground state.", "Another structure of this formula, one from Alexandria in space group P4/nmm, lies 55 meV per atom below the crystal."]}, "run_times": {"this_property": ["r²SCAN+rVV10 single point with independent-particle optics (8 atoms, 288 k-points, 144-point k-mesh for the optics, 137 bands, k·p interpolation between the k-points): 2.7 min on 4 vCPUs (Intel Xeon)."]}}